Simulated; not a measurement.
{"formula": "BiO(IO3)", "space_group": "Pca2_1", "property": "the gap and the moments in a hybrid functional", "method": {"name": "a hybrid functional, starting from the crystal as relaxed in r²SCAN+rVV10", "program": "dft", "settings": {"hybrid": "r2SCAN0"}, "run_in": "r²SCAN0", "as_run": ["The DFT code calculated the crystal as relaxed in r²SCAN+rVV10, with no atom moved, in r²SCAN0, which has 25% exact exchange at every range, with the rest of exchange and correlation from r²SCAN."], "in_general": "Bands and any moments are made self-consistent in the hybrid from the ground state's magnetic order, with atoms held and without spin–orbit coupling. The less a crystal screens, the more exact exchange it needs. In our tests against 125 nonmagnetic solids' measured gaps, HSE06 was mostly nearer where PBE0 gave under 5 eV, which averaged 0.5 too wide. PBE0 was nearer above. Beyond 6.5 eV both fell short. The DFT code gives the levels and the moments, and our own scripts find the band edges among them.", "caveats": ["Spin–orbit coupling, which is left out, may narrow this gap. In our tests on 266 insulators with bismuth, pooled over methods from PBE and r²SCAN to hybrids and G₀W₀, it took 0.45 eV off the gap in the median, and up to 1.7."]}, "notes": ["The DFT code calculated the crystal as relaxed in r²SCAN+rVV10, with no atom moved, in r²SCAN0, which has 25% exact exchange at every range, with the rest of exchange and correlation from r²SCAN."], "values": {"band_gap_by_r²SCAN0_in_eV": 4.53}, "structure": {"cell": {"a": 5.621, "b": 11.016, "c": 5.702}, "sites": [["Bi", "4a", 0.016, 0.1102, 0], ["I", "4a", 0.0021, 0.368, 0.4776], ["O", "4a", 0.1177, 0.2189, 0.3859], ["O", "4a", 0.1531, 0.7017, 0.227], ["O", "4a", 0.2398, 0.001, 0.7359], ["O", "4a", 0.2418, 0.4315, 0.1342]], "relaxed_in": "r²SCAN+rVV10", "starting_structure": "a measured one from the Crystallography Open Database"}, "notes_on_the_results": {"notes": ["Band gap (r²SCAN0): 4.53 eV, indirect, from a point near k = (0.41, 0.49, 0) to the zone-boundary point k = (0, 0.5, 0). The least direct gap is 4.80 eV, at a point near k = (0.06, 0.5, 0). Spin–orbit coupling, which is left out, may narrow this gap. In our tests on 266 insulators with bismuth, pooled over methods from PBE and r²SCAN to hybrids and G₀W₀, it took 0.45 eV off the gap in the median, and up to 1.7. r²SCAN+rVV10's own gap is 2.77 eV, and its least direct gap is 3.02 eV. Here k is in the reciprocal axes of the conventional cell."]}, "run_times": {"this_calculation": ["r²SCAN0 single point with band energies (24 atoms, 24 k-points, bands at 7 k-points): 62 s on 16 vCPUs (AMD EPYC)."]}}